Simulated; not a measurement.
{"what": "The passage of one Li atom through monolayer 1T-SnS₂ with no defect.", "series": ["Metals through monolayer 1T-SnS₂ with no defect (the metal changes)", "Li through openings in monolayer 1T-SnS₂ (the opening changes)", "Li through sheets with no defect (the sheet changes)"], "method": "Plane-wave PAW DFT in our DFT code, with a smooth cutoff about 330 eV, Gaussian smearing of 0.01 eV, a dipole correction and a search for lower electronic states at each minimum and top. Structures, and every value that names no other method, are from r²SCAN+rVV10 on Γ alone, at its own lattice constant. The values of HSE06+rVV10, rev-vdW-DF2, RPBE are single points at those structures, and not their own minima or saddles. HSE06's rVV10 has our DFT code's own fitted damping. RPBE has no dispersion. Each value under energies includes the change that r²SCAN+rVV10 gave on a Γ-centred 3×3 k-mesh. The periodic cell is neutral, with one guest, and the sheet free-standing, with no substrate, metal film or field. Energies are static, with no zero-point or thermal terms, and with collinear spin and no spin–orbit coupling.", "search": "The learned potential PET-MAD-S 1.6 proposed the structures: it dropped the atom on up to ten spots of each face (or of one, where they're alike) and put it at 16 random places in the sheet, all within 2.4 Å of the cell's middle, and relaxed 15 ways through, of which 2 had their minima relaxed in DFT. The minima and tops given here were then relaxed in r²SCAN+rVV10, with every atom free and the cell fixed, the tops by a climbing elastic band. The atom was also dropped on any of the usual sites that those lacked in r²SCAN+rVV10 itself. The path is the lowest over all those hops, which may be joined through copies by symmetry. Hops that looked far lower than the highest weren't climbed. No path was tried on which the atom stays behind in place of one of the sheet's, so a lower route may exist. The landings and the path were chosen on the coarser k-mesh. In choosing the deepest minimum, one more within 0.15 eV of the lowest was also compared on the finer one.", "lab_check": "The barriers are unchecked, as we found no measured one for a metal's passage through a known opening. Against related measurements, mostly on supported sheets or bulk crystals, r²SCAN+rVV10 missed two of our marks. Taking a top under the free atom's energy plus 0.3 eV as passable, it gave 4 of 5 reported outcomes (3 of them inferred with DFT's help), but not the only one that was blocked, Au at bilayer silica. For K on graphene it gave a binding 46% (0.46 eV) stronger, and a height just over 7% lower, than those on graphite, against marks of 25% and 7%. It met our marks on 6 bond lengths in graphene's holes (1.2% off on average; 4 are EXAFS fits of N-doped carbon powders) and on adatoms' sites and magnetism (5 of 6 right, but not Co's site).", "known_errors": "The search can miss a lower path or minimum. A second one, with other random starts and twice the effort, moved 5 of 58 random cases' barriers by over 0.1 eV: one down by 0.4 eV (53%), and four up by 8 to 14%. Another learned potential led DFT to a barrier over 0.1 eV lower in 2 of 27 (by 4 to 5%), and to such a deeper minimum in 1 of 28 (by 7% of its binding). Cells about twice as large moved 10 barriers by 0.05 eV on average (1.5% of their mean, but 45% of the smallest), and their binding energies by up to 7%, though the cases that depend most on the k-mesh weren't among them. In 4 cases VASP, on the same structures, differed by up to 0.02 eV in the barrier (at most 8%) and up to 0.13 eV in the binding energy (29% of that one).", "definitions": "A minimum counts if the guest has pulled none of the sheet's atoms from its place, or else only where no other was found. A landing is the lowest such one that an atom dropped from that side relaxed into, which can lie within the sheet, or at which the proposed paths stopped at over 2.0 Å from the middle on that side, if the way from there has the same top. A barrier is the path's top over that landing, so it leaves out the energy to get away again afterwards. The binding energy is the free atom's and the empty sheet's, less that of the deepest minimum that counts, which needn't lie on the path. A height is over the sheet's middle plane, as that lies about the atom. The solid metal is bcc Li. An atom is out of its place if it has lost over half of its bonds or, except at a landing, if the guest has taken its site. Such exchanges weren't searched for, and can lie much deeper.", "empty_sheet": {"cell": "Sn16S32", "unstrained_lattice_constant_A": 3.655, "faces_are_alike": true, "widest_straight_channel_radius_to_the_nuclei_A": 1.21, "cell_moment_muB": {"r²SCAN+rVV10": 0.0, "HSE06+rVV10": 0.0, "rev-vdW-DF2": 0.0, "RPBE": 0.0}, "highest_filled_and_lowest_empty_level_from_the_upper_vacuum_eV": {"r²SCAN+rVV10": [-7.16, -5.14], "HSE06+rVV10": [-7.49, -4.97]}}, "free_atom_moment_muB": {"r²SCAN+rVV10": 1.0, "HSE06+rVV10": 1.0, "rev-vdW-DF2": 1.0, "RPBE": 1.0}, "energies": {"barrier_from_above_eV": {"r²SCAN+rVV10": 3.02, "HSE06+rVV10": 2.92, "rev-vdW-DF2": 2.71, "RPBE": 2.6}, "binding_energy_eV": {"r²SCAN+rVV10": 2.76, "HSE06+rVV10": 2.64, "rev-vdW-DF2": 2.82, "RPBE": 2.5}, "top_over_the_free_atom_eV": {"r²SCAN+rVV10": 0.26, "HSE06+rVV10": 0.28, "rev-vdW-DF2": -0.11, "RPBE": 0.11}, "deepest_minimum_over_the_solid_metal_eV": {"r²SCAN+rVV10": -1.14}, "top_over_the_solid_metal_eV": {"r²SCAN+rVV10": 1.88}}, "agreement": {"barrier_from_above": "The 4 functionals span 0.42 eV (14% of r²SCAN+rVV10's value), and agree on the sign.", "binding_energy": "The 4 functionals span 0.32 eV (12% of r²SCAN+rVV10's value), and agree on the sign.", "top_over_the_free_atom": "The 4 functionals span 0.39 eV (150% of r²SCAN+rVV10's value), and differ in sign."}, "rates": {"about": "log₁₀ of the passages a second of an atom at the upper landing, by Arrhenius's law with an assumed, and not calculated, attempt frequency of 10¹³ per second. It leaves out getting away on the far side, and the atom's leaving by easier ways.", "at_100_C": {"r²SCAN+rVV10": -27.8, "HSE06+rVV10": -26.4, "rev-vdW-DF2": -23.6, "RPBE": -22.1, "spread_in_decades": 5.7}, "at_400_C": {"r²SCAN+rVV10": -9.6, "HSE06+rVV10": -8.9, "rev-vdW-DF2": -7.3, "RPBE": -6.5, "spread_in_decades": 3.1}}, "landing_from_above": {"height_A": 2.8, "nearest_neighbours_A": {"S": [2.45, 2.45, 2.45]}, "guest_hirshfeld_moment_muB": 0.01, "guest_bader_charge_e": 0.91, "largest_move_of_a_sheet_atom_A": 0.06, "cell_moment_muB": {"r²SCAN+rVV10": 1.0, "HSE06+rVV10": 1.0, "rev-vdW-DF2": 1.0, "RPBE": 1.0}, "about_the_moments": "On the finer k-mesh r²SCAN+rVV10 gives the cell 0.77 μB, so these moments, and the splitting of any levels, come partly from the coarser one.", "highest_filled_and_lowest_empty_level_from_the_upper_vacuum_eV": {"r²SCAN+rVV10": [-4.87, -4.76], "HSE06+rVV10": [-4.89, -4.61]}}, "top_of_the_path": {"height_A": 0.23, "nearest_neighbours_A": {"S": [2.17, 2.49, 2.49], "Sn": [2.4, 2.74, 2.74]}, "guest_hirshfeld_moment_muB": 0.01, "guest_bader_charge_e": 0.86, "sheet_bonds_opened": ["S–Sn from 2.57 to 3.14 Å", "S–Sn from 2.57 to 4.45 Å", "S–Sn from 2.57 to 3.14 Å"], "largest_move_of_a_sheet_atom_A": 1.19, "cell_moment_muB": {"r²SCAN+rVV10": 1.0, "HSE06+rVV10": 1.0, "rev-vdW-DF2": 1.0, "RPBE": 1.0}, "about_the_moments": "On the finer k-mesh r²SCAN+rVV10 gives the cell 0.07 μB, so these moments, and the splitting of any levels, come partly from the coarser one.", "highest_filled_and_lowest_empty_level_from_the_upper_vacuum_eV": {"r²SCAN+rVV10": [-5.36, -5.26], "HSE06+rVV10": [-5.38, -5.1]}, "energy_of_bending_the_sheet_alone_eV": 2.44}, "path": {"about": "From above to below, in r²SCAN+rVV10, without the finer mesh. Energies count from the landing from above, and the images' include the smearing's entropy.", "steps": [{"minimum_eV": 0.0, "height_A": 2.8, "nearest_neighbours_A": {"S": [2.45, 2.45, 2.45]}}, {"hop": "climbed", "top_eV": 2.94, "images_height_A": [2.8, 2.97, 2.79, 1.83, 0.23, -0.77, -1.4, -2.4, -2.8], "images_eV": [0.0, 0.14, 0.41, 1.58, 2.94, 2.26, 1.61, 0.4, 0.0], "images_cell_moment_muB": [1.0, 1.0, 1.0, 1.0, 1.0, 1.0, 1.0, 1.0, 1.0]}, {"minimum_eV": 0.0, "height_A": -2.8, "nearest_neighbours_A": {"S": [2.45, 2.45, 2.45]}}]}, "structures": {"about": "Cartesian positions in Å, from r²SCAN+rVV10, of the guest and of 24 of the sheet's atoms about its way.", "cell": [[14.62, 0.0, 0.0], [-7.31, 12.662, 0.0], [0.0, 0.0, 17.0]], "empty": ["Sn -0.91 1.58 0.00", "S 0.91 0.53 1.46", "S -0.91 -0.53 -1.46", "S -0.91 3.69 1.46", "S -2.74 2.64 -1.46", "Sn 2.74 -4.75 0.00", "Sn 0.91 -1.58 0.00", "S 2.74 -2.64 1.46", "S 0.91 -3.69 -1.46", "Sn 2.74 1.58 0.00", "S 4.57 0.53 1.46", "S 2.74 -0.53 -1.46", "Sn 0.91 4.75 0.00", "S 2.74 3.69 1.46", "S 0.91 2.64 -1.46", "Sn 4.57 -1.58 0.00", "S 4.57 2.64 -1.46", "Sn -4.57 1.58 0.00", "S -2.74 0.53 1.46", "S -4.57 -0.53 -1.46", "Sn -0.91 -4.75 0.00", "Sn -2.74 -1.58 0.00", "S -0.91 -2.64 1.46", "S -2.74 -3.69 -1.46"], "landing_from_above": ["Li -0.91 -0.53 2.80", "Sn -0.91 1.60 -0.03", "S 0.87 0.50 1.48", "S -0.91 -0.53 -1.46", "S -0.91 3.68 1.47", "S -2.73 2.64 -1.46", "Sn 2.75 -4.75 0.01", "Sn 0.93 -1.59 -0.03", "S 2.73 -2.63 1.47", "S 0.92 -3.69 -1.46", "Sn 2.78 1.61 -0.03", "S 4.59 0.53 1.47", "S 2.74 -0.54 -1.46", "Sn 0.92 4.75 0.01", "S 2.75 3.71 1.47", "S 0.90 2.64 -1.46", "Sn 4.58 -1.58 0.01", "S 4.60 2.65 -1.49", "Sn -4.61 1.61 -0.03", "S -2.70 0.50 1.49", "S -4.57 -0.54 -1.46", "Sn -0.91 -4.80 -0.03", "Sn -2.76 -1.59 -0.03", "S -0.91 -2.59 1.48", "S -2.75 -3.69 -1.46"], "top_of_the_path": ["Li 0.91 -0.14 0.27", "Sn -0.93 1.85 0.64", "S 0.91 0.97 2.13", "S -0.80 -0.42 -1.53", "S -1.03 4.00 1.83", "S -2.57 2.58 -1.20", "Sn 2.80 -4.88 -0.26", "Sn 0.91 -2.15 -1.04", "S 2.50 -2.70 1.00", "S 0.91 -4.24 -2.10", "Sn 2.76 1.85 0.64", "S 4.57 0.42 1.58", "S 2.62 -0.42 -1.53", "Sn 0.91 4.88 0.26", "S 2.86 4.00 1.83", "S 0.91 2.60 -0.97", "Sn 4.49 -1.59 -0.18", "S 4.40 2.58 -1.20", "Sn -4.55 1.56 0.09", "S -2.74 0.42 1.58", "S -4.57 -0.46 -1.49", "Sn -0.97 -4.88 -0.26", "Sn -2.66 -1.59 -0.18", "S -0.67 -2.69 1.00", "S -2.78 -3.77 -1.66"]}, "run_times": ["relaxation with r²SCAN+rVV10 in our DFT code (3 atoms): 7 s on 8 vCPUs (AMD EPYC).", "starting structures, relaxed by the learned potential PET-MAD-S 1.6 (48 atoms): 23 s on 4 vCPUs (AMD EPYC).", "r²SCAN+rVV10 relaxations in our DFT code, with searches for lower electronic states, 6 runs (48 to 49 atoms): 19 to 115 s each on 16 vCPUs (AMD EPYC, Intel Xeon).", "a search for resting places and paths, by the learned potential PET-MAD-S 1.6 (49 atoms): 321 s on 8 vCPUs (Intel Xeon).", "r²SCAN+rVV10 climbing elastic band in our DFT code, with a search for lower electronic states at its top, 2 runs (49 atoms): 263 to 470 s each on 16 vCPUs (AMD EPYC).", "single points in our DFT code, with searches for lower electronic states, by r²SCAN+rVV10, rev-vdW-DF2, RPBE, 5 runs (1 to 49 atoms): 42 to 267 s each on 16 vCPUs (AMD EPYC, AMD EPYC 9755).", "HSE06+rVV10 single point in our DFT code, started from r²SCAN+rVV10's, with searches for lower electronic states, 4 runs (1 to 49 atoms): 14 to 22 s each on one H200.", "single points in our DFT code, with searches for lower electronic states, by r²SCAN+rVV10 (48 atoms): 17 s on 16 vCPUs (AMD EPYC).", "r²SCAN+rVV10 relaxation of the solid metal in our DFT code (1 atoms): 13 s on 8 vCPUs (AMD EPYC)."]}